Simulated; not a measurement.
{"formula": "Sc2AsS", "space_group": "R-3m", "property": "relaxed structure and formation energy", "method": {"name": "r²SCAN", "program": "dft", "known_error": "On compounds other than oxides and halides in our tests, it missed measured formation enthalpies by 0.06 eV per atom and volumes by 1.6% on average. Its competing phases and elements may have used any of our builds. Put on one zero, their energies agreed within 0.13 meV per atom in nine of ten, but about one magnetic run in fifty ended in another state."}, "notes": ["A learned potential took the relaxation's first steps, and DFT finished it. No distortion of lower symmetry was looked for, except any that an order of spins or orbitals brings, so the crystal may be unstable against one.", "The hull is built from a list of measured and predicted phases of these elements, in the same method. Most of those were relaxed by a learned potential and then loosely by DFT, which in a few left the potential's cell as it was.", "In our tests the cohesive energies of 22 transition metals missed by 0.4 eV per atom on average, and a compound carries its elements' errors in proportion.", "The states at the Fermi level are averaged over about 0.1 eV.", "The formation energy is relative to hcp Sc (ferromagnetic in r²SCAN, unlike the real metal; the moments lower that metal by about 40 meV per Sc atom), black As (not its usual form) and orthorhombic S₈.", "Our list of phases has no other structure of this formula, so none was compared."], "values": {"formation_energy_eV_per_atom": -1.872, "energy_above_hull_meV_per_atom": 6, "cohesive_energy_eV_per_atom": 5.34, "band_gap_eV": 0.0, "states_at_fermi_level_per_eV_per_atom": 0.37, "unenhanced_sommerfeld_coefficient_mJ_per_K2_per_mol_of_atoms": 0.88, "density_g_per_cm3": 4.27, "volume_Å3_per_atom": 19.13, "magnetic_order": "none", "dimensions_of_bonding": 3, "is_polar": false, "nearest_neighbours_Å": {"Sc–S": 2.67, "Sc–As": 2.68}, "neighbours": {"Sc": "3 S at 2.67 Å and 3 As at 2.68 Å [ScS₃As₃ octahedron]", "As": "6 Sc at 2.68 Å", "S": "6 Sc at 2.67 Å"}, "shortest_distances_of_other_pairs_Å": {"Sc–Sc": 3.77}, "lowest_mixture_of_other_formulas": [{"formula": "Sc3As2S", "space_group": "Immm", "share_of_atoms": 0.75, "formation_energy_eV_per_atom": -1.797, "structure_is_from": "OQMD"}, {"formula": "ScS", "space_group": "P6_3/mmc", "share_of_atoms": 0.25, "formation_energy_eV_per_atom": -2.123, "structure_is_by_analogy": true}], "energy_above_that_mixture_meV_per_atom": 6}, "structure": {"cell": {"a": 3.784, "c": 18.509}, "sites": [["Sc", "6c", 0, 0, 0.2496], ["As", "3a", 0, 0, 0], ["S", "3b", 0, 0, 0.5]], "relaxed_in": "r²SCAN", "before_relaxation": {"source": "a calculated one from the Alexandria database", "space_group": "R-3m", "cell": {"a": 3.79, "c": 18.563}, "sites": [["Sc", "6c", 0, 0, 0.249], ["As", "3a", 0, 0, 0], ["S", "3b", 0, 0, 0.5]]}}, "notes_on_the_results": {"notes": ["Through its 3 As and 3 S, Sc shares edges with 12 Sc, and corners with 6 Sc (Sc–S/As–Sc 180°).", "The relaxed crystal is itself among the listed phases, one built by analogy with a form of Y₂AsS.", "No lower state came from starting with parallel spins."]}, "run_times": {"relaxation_and_ground_state": ["The learned potential PET-MAD, first guess at the structure, which DFT may not use (4 atoms): 10 s on 4 vCPUs (AMD EPYC).", "r²SCAN single point, 4 runs (4 atoms): from 5 s to 9 s (both of those: 500 k-points, spin-polarised, light settings) on 4 vCPUs (AMD EPYC), summing to 27 s.", "r²SCAN relaxation (4 atoms, 500 k-points, 5 steps): 6 s on 4 vCPUs (AMD EPYC).", "r²SCAN relaxation (4 atoms, 2,916 k-points, 4 steps): 8 s on 16 vCPUs (AMD EPYC).", "r²SCAN single point with band energies (4 atoms, 784 k-points, bands at 300 k-points): 13 s on 4 vCPUs (AMD EPYC).", "Together these used 5.9 vCPU-minutes."]}}